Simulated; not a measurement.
{"step": "AlH(Cp)* → AlH* + (Cp)*", "abbreviations": {"Cp": "cyclopentadienyl, C5H5"}, "face": "D0₂₃-ZrAl₃(110)", "about": "Part of a network of reactions for the thermal atomic layer deposition of ZrAl3 on itself. The slab was cut from the crystal at rev-vdW-DF2's lattice (a = 4.007, c = 17.296 Å), and is 8.6 Å thick, with its lowest 57% of atoms held and Al outermost. In rev-vdW-DF2 it had the lowest surface energy of 26 endings of 5 low-index faces that aren't polar, each in its smallest cell, at chemical potentials midway between those of the film's equilibria with its two neighbouring solids. In rev-vdW-DF2's tests of this slab with Cl, CO and an adatom, a finer k-mesh than the energies' moved an energy of adsorption by up to 0.03 eV (1.9%), a wider cell (where the site was the same) by 0.01 eV (0.7%), and more held layers by 0.05 eV (3.6%), where the percentages are of those energies' mean size. The film is taken to be this form of the crystal, though it may grow in another, or be amorphous.", "method": "Plane-wave PAW DFT in our DFT code. rev-vdW-DF2 made the structures and vibrations, from starts that learned potentials proposed, and r²SCAN+rVV10, optB88-vdW and RPBE are single points on those structures. optB88-vdW is close kin to rev-vdW-DF2, so their agreement shows little, and RPBE has no dispersion, so it binds large fragments too weakly. A star marks what is adsorbed. Each fragment is alone in its cell on a clean face, where a film that grows is crowded and rough. Energies are electronic, with no zero-point energy unless they say so. The slab is Al66Zr18, with its lowest 48 atoms held, in a cell of 1.47 nm² by 25 Å, with a dipole correction. Its k-mesh is 2×2 shifted for structures and 3×3 shifted for energies, which are extrapolated from a Gaussian smearing of 0.2 eV. Each energy had a search for lower electronic states. rev-vdW-DF2's also tested for a magnet, and the other methods have spin only where it found one. Wavenumbers are with the slab held still, so by the reduced mass the stretch of a bond to one of its atoms is too low, by up to about half where that atom is much the lighter. Reactants and products are each at their lowest found, and apart, from runs that aren't among those timed here. Atoms count as bonded within 1.22 times the sum of their covalent radii plus 0.1 Å, and hollows of different stacking aren't told apart.", "search": "The learned potential PET-MAD began 32 scans, and refined the lowest, which it also tried at 24 other places. Another learned potential climbed from 32 copies of the lowest tops. DFT tried 2 of the lowest paths, and a lower one may exist. Moves between sites and conformers are taken to be faster than the step. One calculator jumped between all these structures, which is the likely cause of any warning on its trajectory's energy.", "known_errors": ["Against 15 barriers of small molecules on Ru, Rh, Ir and NiAl, derived from measurements (three are those of functionals that match molecular beams, one of them RPBE), the mean absolute error was 0.41 eV (46% of the mean size) in rev-vdW-DF2, 0.50 (55%) in r²SCAN+rVV10, 0.35 (39%) in optB88-vdW and 0.16 (18%) in RPBE. On average rev-vdW-DF2 put the 7 from the gas 0.56 eV (77%) too low, the 5 splittings on the surface 0.29 eV (31%) too low and the 3 recombinations 0.28 eV (22%) too high. In rev-vdW-DF2, 29 differences between them of over 0.2 eV (0.87 on average) were 58% off, and 86% had the right sign. So rev-vdW-DF2 missed our pass mark (0.2 eV and 25%, with differences under 50% off and 85% right in sign). RPBE met it. Trends between faces are barely tested. No measured case had a halogen, a precursor or a large ligand, or was on Mo or a silicide.", "In all 26 whole reactions that were checked against tabulated enthalpies (of metal halides, carbonyls and RuO₄), all four methods put the way from the gaseous precursor to the film too far uphill, by a mean 1.6 to 1.9 eV a molecule (47% to 57% of the mean size). Their spread doesn't show this error, and how it's shared among the steps is unknown.", "A random 162 steps were searched again on PET-MAD alone, about three times as hard and from another seed. In rev-vdW-DF2 its top was over 0.1 eV lower (about 14% of a typical barrier) in 24, and that much higher in 11. Only 10 of the lower ones were converged saddles that lead to the products, and those were at most 0.5 eV lower.", "As a test of the program alone, VASP made r²SCAN+rVV10 single points on the same structures for 1099 steps of smaller fragments without spin. Its barriers differed from our DFT code's by a mean 0.004 eV (0.6% of their mean size), and by at most 0.03."], "outcome": "The top is a saddle that was converged on DFT's forces, with a negative curvature along its mode. DFT relaxations from its two sides gave the structures before and after it. Those could stop at 0.05 eV/Å, so either may be a shelf and no true minimum.", "top_above_the_reactants_eV": {"rev-vdW-DF2": 0.46, "r²SCAN+rVV10": 0.51, "optB88-vdW": 0.46, "RPBE": 0.49, "range": "0.05 eV, 10% of their mean size (0.05 eV without RPBE)"}, "reaction_energy_eV": {"rev-vdW-DF2": 0.21, "r²SCAN+rVV10": 0.18, "optB88-vdW": 0.2, "RPBE": 0.18, "range": "0.03 eV, 16% of their mean size (0.03 eV without RPBE)", "signs": "agree"}, "rates": {"about": "By transition-state theory, at kT/h over the highest in free energy of the top and the two sides, with no tunnelling, diffusion or count of equivalent paths. Where two fragments meet, a constant is per site, and is to be multiplied by both coverages. The adsorbate's atoms vibrate harmonically on a rigid slab, with imaginary modes and those under 50 cm⁻¹ raised to that, which understates the entropy of what is loosely bound.", "°C": [200, 300, 400], "forward": {"rev-vdW-DF2_zero_point_change_to_the_top_eV": -0.04, "rev-vdW-DF2_prefactor_over_the_top_at_300_°C_per_s": "2.5e+12", "log10_rate_constant_per_s": {"rev-vdW-DF2": [7.8, 8.7, 9.3], "r²SCAN+rVV10": [7.3, 8.3, 8.9], "optB88-vdW": [7.9, 8.7, 9.3], "RPBE": [7.5, 8.4, 9.0], "range": [0.6, 0.4, 0.4], "range_without_RPBE": [0.6, 0.4, 0.4]}}, "backward": {"rev-vdW-DF2_zero_point_change_to_the_top_eV": -0.01, "rev-vdW-DF2_prefactor_over_the_top_at_300_°C_per_s": "1.7e+12", "log10_rate_constant_per_s": {"rev-vdW-DF2": [9.7, 10.1, 10.4], "r²SCAN+rVV10": [8.8, 9.4, 9.8], "optB88-vdW": [9.6, 10.0, 10.4], "RPBE": [9.0, 9.5, 9.9], "range": [0.9, 0.7, 0.6], "range_without_RPBE": [0.9, 0.7, 0.6]}}}, "in_rev-vdW-DF2": {"apart": {"AlH(Cp)*": "Al to 3 Al and 1 Zr; H to 1 Al", "AlH*": "Al to 5 Al", "(Cp)*": "C to 1 Al (×2)"}, "along_the_path": {"before": {"eV_against_the_top_on_the_structures_mesh": -0.37, "parting_Al1–C4_Å": 2.35, "bonded": "Al to 4 Al and 1 Zr; H to 1 Al"}, "top": {"eV_against_the_top_on_the_structures_mesh": 0.0, "parting_Al1–C4_Å": 2.42, "bonded": "Al to 4 Al and 1 Zr; C to 1 Al"}, "after": {"eV_against_the_top_on_the_structures_mesh": -0.16, "parting_Al1–C4_Å": 3.31, "bonded": "Al to 3 Al and 1 Zr; C to 1 Al (×3)"}}, "at_the_top": {"bonds_to_the_slab_Å": {"Al1–Zr(s)": [2.74], "Al1–Al(s)": [2.9, 2.94, 3.0, 3.06], "C6–Al(s)": [2.25]}, "own_bonds_Å": {"Al1–C4": 2.42, "C2–C4": 1.42, "C4–C6": 1.44, "C6–C8": 1.45, "C2–C10": 1.41, "C8–C10": 1.4, "Al1–H12": 1.61}, "bader_charge_e": -0.7, "bader_charges_e": {"Al1": 0.81, "C2": -0.1, "C4": -0.29, "C6": -0.39, "C8": -0.2, "C10": -0.03}, "work_function_eV": {"clean": 4.21, "with_it": 4.04}, "d_band_centre_of_the_bonded_atoms_when_clean_eV": 1.24, "largest_move_of_a_slab_atom_Å": 0.18, "wavenumbers_cm-1": "24i 64 78 86 123 161 193 237 264 402 547 575 590 727 739 750 784 816 842 870 970 988 1035 1049 1092 1225 1317 1340 1392 1422 1772 3032 3082 3097 3113 3133", "structure_Å": "Al1 0.00 0.00 1.25; C2 -1.24 -1.68 3.00; H3 -1.72 -0.78 3.38; C4 0.15 -1.85 2.79; H5 0.95 -1.21 3.18; C6 0.38 -3.19 2.30; H7 1.32 -3.72 2.43; C8 -0.92 -3.83 2.30; H9 -1.06 -4.91 2.25; C10 -1.89 -2.89 2.68; H11 -2.96 -3.06 2.71; H12 0.10 1.07 2.45; Zr(s) -0.01 -0.26 -1.48; Al(s) 2.54 -0.70 0.03; Al(s) 0.59 -2.72 0.12; Al(s) -2.64 0.29 -0.28; Al(s) -0.62 2.39 -0.34"}}, "run_times": ["a search for a fragment's poses with the learned potential PET-MAD (96 atoms): 1,144 s on 16 vCPUs (AMD EPYC).", "a search for a step's saddles with the learned potential PET-MAD (96 atoms): 2,225 s on 16 vCPUs (AMD EPYC).", "rev-vdW-DF2 search for a saddle and its ends in our DFT code, with the learned potential PET-MAD choosing the steps, 2 runs (96 atoms): 187 to 776 s each on 16 vCPUs (AMD EPYC).", "rev-vdW-DF2 relaxation of a slab in our DFT code (84 atoms): 34 s on 16 vCPUs (Intel Xeon).", "rev-vdW-DF2 single point on a slab in our DFT code, with a search for lower electronic states, 3 runs (84 to 96 atoms): 63 to 754 s each on 16 vCPUs (AMD EPYC, Intel Xeon).", "r²SCAN+rVV10 single point on a slab in our DFT code, with a search for lower electronic states, 2 runs (84 to 96 atoms): 99 to 243 s each on 16 vCPUs (AMD EPYC, Intel Xeon).", "optB88-vdW single point on a slab in our DFT code, with a search for lower electronic states, 2 runs (84 to 96 atoms): 56 to 84 s each on 16 vCPUs (AMD EPYC, Intel Xeon).", "RPBE single point on a slab in our DFT code, with a search for lower electronic states, 2 runs (84 to 96 atoms): 27 to 31 s each on 16 vCPUs (AMD EPYC).", "searches for saddles and their ends with a learned potential, and not DFT (96 atoms): 17 s on one shared H100.", "rev-vdW-DF2 force constants of an adsorbate by finite differences in our DFT code, 2 runs (96 atoms): 519 to 1,009 s each on 16 vCPUs (Intel Xeon)."]}